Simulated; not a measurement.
{"formula": "NaScW2O8", "space_group": "P2/c", "property": "band gap", "method": {"name": "HSE06, without phonons or spin–orbit coupling, but for the values that name the coupling", "program": "dft"}, "notes": ["HSE06's band edges were sought on its k-mesh, at points where the ground state's bands lie at or near their edges, and where its own levels pointed to a narrower gap. So a place that symmetry doesn't fix is usually taken from those bands, and is only rough.", "The change that spin–orbit coupling makes to the gap is from HSE06 made self-consistent with it.", "Coordinates of k are in the reciprocal axes of the conventional cell."], "caution": "The crystal's structure or ground state is in some doubt; see the notes after the results.", "structure": {"cell": {"a": 10.032, "b": 5.785, "c": 5.015, "beta": 91}, "sites": [["Na", "2e", 0, 0.1875, 0.25], ["Sc", "2f", 0.5, 0.1829, 0.25], ["W", "4g", 0.2569, 0.3186, 0.75], ["O", "4g", 0.1422, 0.125, 0.62], ["O", "4g", 0.1666, 0.4077, 0.0553], ["O", "4g", 0.3692, 0.3862, 0.4457], ["O", "4g", 0.3855, 0.1244, 0.9009]], "relaxed_in": "r²SCAN", "starting_structure": "a calculated one from the Materials Project"}, "values": {"band_gap_eV": 4.77, "gap_type": "indirect", "valence_top_at": "near k = (0.2, 0, −0.33)", "conduction_bottom_at": "Γ", "least_direct_gap_eV": 4.83, "least_direct_gap_at": "Γ", "band_gap_with_spin_orbit_eV": 4.76, "least_direct_gap_with_spin_orbit_eV": 4.81}, "ground_state": {"method": "r²SCAN", "program": "dft", "energy_above_hull_meV_per_atom": 7, "band_gap_eV": 3.68, "band_gap_with_spin_orbit_eV": 3.66, "magnetic_order": "none"}, "notes_on_the_results": {"notes": ["The remaining notes are on the crystal's structure and ground state.", "The crystal lies 7 meV per atom above another structure of this formula, one built by analogy with a form of LiScW₂O₈, in space group C2/c."], "on_the_method": {"known_error": "In our tests on 35 oxides of early transition metals to which it gave over 4 eV, HSE06's gap was always wider than the measured one, mostly an edge of absorption, by 1.0 eV on average."}}, "run_times": {"this_property": ["HSE06 single point with band energies, 2 runs (24 atoms): 14 s (18 k-points, bands at 1 k-point) and 28 s (16 k-points, bands at 5 k-points) on 16 vCPUs (Intel Xeon).", "HSE06+SOC single point with band energies (24 atoms, 18 k-points, bands at 1 k-point): 1.8 min on 32 vCPUs (Intel Xeon).", "Together these used 68 vCPU-minutes."]}}